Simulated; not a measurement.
{"formula": "CoP4O11", "space_group": "P2_1/c", "property": "refractive index and optical absorption", "method": {"name": "r²SCAN+U by independent particles, moved to HSE06's gap, without excitons, local fields, phonons or spin–orbit coupling", "program": "dft", "known_error": "We have no test on magnets, and in our tests on 54 other crystals with direct gaps over 1.2 eV, it missed the refractive index measured below the gap by 3% on average."}, "notes": ["In a magnet one shift for all transitions is crude, and those within an ion's own shell, which colour many such crystals, are missing.", "The onsets share the error of HSE06's gap. In our tests on 44 magnetic insulators of 3d metals, HSE06 missed the measured gap, mostly an edge of absorption, by 0.7 eV on average, and was usually too wide.", "Coordinates of k are in the reciprocal axes of the conventional cell.", "The remaining notes are on the crystal's structure and ground state.", "In our tests on oxides, the gap in r²SCAN with a U missed measured ones by 0.5 eV on average, and was about as often too wide as too narrow.", "r²SCAN+U can choose the wrong magnetic order, or give one to a crystal that really has none."], "caution": "The crystal's structure or ground state is in some doubt; see the notes after the results.", "structure": {"cell": {"a": 5.374, "b": 22.308, "c": 7.461, "beta": 110.2}, "sites": [["Co", "4e", 0.0044, 0.1141, 0.3707], ["P", "4e", 0.3077, 0.072, 0.8118], ["P", "4e", 0.3219, 0.6783, 0.5522], ["P", "4e", 0.3957, 0.6955, 0.9654], ["P", "4e", 0.4019, 0.0355, 0.2061], ["O", "4e", 0.0733, 0.076, 0.6396], ["O", "4e", 0.0862, 0.655, 0.4031], ["O", "4e", 0.1914, 0.6825, 0.0499], ["O", "4e", 0.2192, 0.0454, 0.3108], ["O", "4e", 0.2324, 0.0451, 0.9793], ["O", "4e", 0.2538, 0.6943, 0.7337], ["O", "4e", 0.3409, 0.5658, 0.2524], ["O", "4e", 0.3519, 0.1632, 0.4856], ["O", "4e", 0.4289, 0.1357, 0.8837], ["O", "4e", 0.4473, 0.5369, 0.7036], ["O", "4e", 0.462, 0.7334, 0.4974]], "relaxed_in": "r²SCAN+U (U = 2.3 eV on Co)", "starting_structure": "a measured one from the Crystallography Open Database"}, "values": {"refractive_index_at_long_wavelengths": 1.58, "electronic_permittivity": 2.48, "refractive_index_at_589_nm": 1.59, "refractive_index_at_589_nm_by_polarisation": {"along b": 1.57, "nearly perpendicular to the ab plane": 1.59, "at 7° from a": 1.61}, "birefringence_at_long_wavelengths": 0.039, "birefringence_at_589_nm": 0.04, "abbe_number": 75, "onset_of_direct_absorption_at_1_per_μm_eV": 6.66, "onset_above_band_gap_eV": 1.71, "onset_of_direct_absorption_at_10_per_μm_eV": 8.16, "direct_absorption_at_589_nm_per_μm": 0, "efficiency_of_an_ideal_solar_cell_0.5_μm_thick_by_direct_absorption_percent": 0.0}, "ground_state": {"method": "r²SCAN+U", "program": "dft", "energy_above_hull_meV_per_atom": 0, "magnetic_order": "ferromagnetic", "kind_of_order_is_decided_in_this_method": false}, "notes_on_the_results": {"notes": ["Every transition is moved up by 1.11 eV, which makes the least direct gap 5.01 eV, as in HSE06. The band gap in HSE06 is 4.94 eV, and without phonons nothing is absorbed between the two.", "The transition across r²SCAN+U's least direct gap, at the zone-boundary point k = (0.5, 0, 0), is forbidden or nearly so: its Kane energy 2|p|²/m is under 0.01 eV. The first transition at that point whose mean Kane energy is 1 eV or more lies 2.95 eV higher.", "Direct absorption that is under 1 per μm, but can still matter in a thick piece, begins at the least direct gap of 5.01 eV.", "Some polarisation reaches 1 per μm at 6.59 eV, and at 6.98 eV all of them do, a spread of 0.39 eV. The first polarisation lies along b and the last along c, 90° apart. In between, the strongest absorption falls back to 1.1 per μm, at 6.88 eV.", "Up to 12 eV, the mean ε₂, smoothed, has a peak of 3.0 at 11.1 eV.", "The remaining notes are on the crystal's structure and ground state.", "The magnetic order is undecided, since the lowest states are too close to rank with confidence.", "The gap depends on the order: in r²SCAN+U and on the same k-points, another state, with opposed spins and no net moment, has a gap that is 0.14 eV wider."]}, "run_times": {"this_property": ["HSE06 single point with band energies (64 atoms, 10 k-points, bands at 6 k-points, spin-polarised): 2.8 min on 32 vCPUs (AMD EPYC).", "r²SCAN+U single point with independent-particle optics, 2 runs (64 atoms, 48 k-points, spin-polarised): 7.2 min (1 k-point for the optics, 127 empty bands) and 53 min (203 empty bands) on 16 vCPUs (AMD EPYC).", "Together these used 18 vCPU-hours."]}}